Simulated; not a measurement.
{"formula": "Fe2GeO4", "space_group": "I4_1/a", "property": "the gap and the moments in a hybrid functional", "method": {"name": "a hybrid functional, starting from the crystal as relaxed in r²SCAN+U (U = 2.5 eV on Fe)", "program": "dft", "settings": {"hybrid": "r2SCANh"}, "run_in": "r²SCANh", "as_run": ["The DFT code calculated the crystal as relaxed in r²SCAN+U, with no atom moved and in its magnetic order, in r²SCANh, which has 10% exact exchange at every range, with the rest of exchange and correlation from r²SCAN."], "in_general": "Bands and any moments are made self-consistent in the hybrid from the ground state's magnetic order, with atoms held and without spin–orbit coupling. The less a crystal screens, the more exact exchange it needs. In our tests against 125 nonmagnetic solids' measured gaps, HSE06 was mostly nearer where PBE0 gave under 5 eV, which averaged 0.5 too wide. PBE0 was nearer above. Beyond 6.5 eV both fell short. The DFT code gives the levels and the moments, and our own scripts find the band edges among them.", "caveats": ["Those differ slightly, which adds to the error of any difference between the runs, and can by itself fail a check."]}, "notes": ["The DFT code calculated the crystal as relaxed in r²SCAN+U, with no atom moved and in its magnetic order, in r²SCANh, which has 10% exact exchange at every range, with the rest of exchange and correlation from r²SCAN."], "values": {"band_gap_by_r²SCANh_in_eV": 1.56}, "structure": {"origin_choice": 2, "cell": {"a": 5.953, "c": 8.469}, "sites": [["Fe", "8c", 0, 0, 0], ["Ge", "4b", 0, 0.25, 0.625], ["O", "16f", 0.0054, 0.0062, 0.7463]], "relaxed_in": "r²SCAN+U (U = 2.5 eV on Fe)", "starting_structure": "a measured one from the Crystallography Open Database"}, "notes_on_the_results": {"notes": ["Band gap (r²SCANh): 1.56 eV, indirect. The least direct gap is 1.58 eV. That is in the zone of the magnetic cell, which is twice as large as the crystal's primitive cell and folds its bands. r²SCAN+U's own gap is 1.65 eV, and direct.", "Moments in r²SCANh: Fe 3.48 (3.47 before) μB, with a net moment of 0.00 μB per formula unit."]}, "run_times": {"this_calculation": ["r²SCANh single point with band energies (28 atoms, 30 k-points, bands at 5 k-points, spin-polarised): 4.7 min on 16 vCPUs (Intel Xeon).", "PBEsol+U single point, 2 runs (28 atoms, 8 k-points, spin-polarised): 8 to 13 s each on 4 vCPUs (Intel Xeon).", "PBEsol+U search for the lowest filling of the orbitals (28 atoms, 8 k-points, spin-polarised, light settings): 75 s on 4 vCPUs (Intel Xeon).", "r²SCANh single point with band energies (28 atoms, 30 k-points, bands at 5 k-points, spin-polarised): 11 min on 16 vCPUs (AMD EPYC).", "Together these used 4.2 vCPU-hours."]}}